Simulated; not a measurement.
{"formula": "YPt7", "space_group": "Fm-3m", "property": "plasma frequency and Fermi velocity", "method": {"name": "r²SCAN", "program": "The DFT code and BoltzTraP2 26.3.1", "known_error": "In our tests on 28 metals, its plasma frequencies missed the measured ones by 13% in the median and were mostly too high, most of all in the magnets Fe and FeSn, at 1.7 and 2.6 times the measured."}, "notes": ["BoltzTraP2 interpolated the bands from 897 irreducible k-points. The sums over the Fermi surface are at 300 K, without spin–orbit coupling. The plasma frequency is Drude's, unscreened. All electrons are taken to have one mean free path λ, which isn't calculated. Correlations that make electrons heavier are left out."], "structure": {"cell": {"a": 8.035}, "sites": [["Y", "4a", 0, 0, 0], ["Pt", "4b", 0.5, 0.5, 0.5], ["Pt", "24d", 0, 0.25, 0.25]], "relaxed_in": "r²SCAN", "starting_structure": "a calculated one from the Alexandria database"}, "values": {"plasma_frequency_eV": 5.72, "rms_fermi_velocity_1e5_m_per_s": 4.22, "resistivity_times_mean_free_path_1e-16_ohm_m2": 7.49}, "ground_state": {"method": "r²SCAN", "program": "dft", "energy_above_hull_meV_per_atom": 53, "magnetic_order": "none"}, "notes_on_the_results": {"notes": ["On their own k-mesh, these sums have 1.14 states per eV and atom at the Fermi level."]}, "run_times": {"this_property": ["r²SCAN single point with band energies, 3 runs (8 atoms, 7×7×7 k-mesh): from 8 s (bands at 29 k-points) to 20 s (bands at 145 k-points) on 4 vCPUs, summing to 38 s.", "r²SCAN single point with band energies, 6 runs (8 atoms, 7×7×7 k-mesh): from 9 s (bands at 897 k-points) to 15 s (bands at 320 k-points) on 16 vCPUs, summing to 71 s.", "BoltzTraP2, band interpolation and Boltzmann transport, 5 runs (8 atoms, 16 bands): from 8 s (29 irreducible k-points) to 24 s (897 irreducible k-points) on 4 vCPUs (AMD EPYC), summing to 70 s.", "Together these used 26 vCPU-minutes."]}}